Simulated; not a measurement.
{"material": "Ta₃Sn on SiGe(001)", "family": "metallic compounds on silicon and germanium", "design": {"semiconductor": "SiGe", "face": "(001)", "contact": "Ta3Sn"}, "name": "Ta₃Sn on SiGe(001)", "semiconductor": "SiGe", "semiconductor_face": "(001)", "contact": "Ta3Sn", "contact_structure": "relaxed from COD 4123983", "contact_space_group": "Pm-3n", "spin": "none, so any magnetic order is left out", "terminating_element": null, "segregated_element": null, "method": "Periodic cells of alternating semiconductor and contact, each with two interfaces and its own orientation of the contact, which takes the strain. The learned potential PET-MAD chose each cell's endings and arrangement. Our DFT code then relaxed all but the semiconductor's middle in r²SCAN (PAW, 480 eV). A barrier joins r²SCAN's Fermi level to the bulk's HSE06 band edges through the electrostatic potential in that middle, with spin–orbit coupling in the valence edge. It and the interface energy are means of the cell's two interfaces. The interface energy is against the bulk semiconductor and the strained contact, whose strain energy is the learned potential's, at the chemical potentials given, which are in the middle of any range that is left free, and against the pure element for any added atoms. That with no reservoir has each cell at the potentials that favour it least, of those that the two crystals allow. A relaxation has settled once its forces are under 0.12 eV/Å and the next step promises under 0.03 eV, or once they are under 0.35 eV/Å and two steps have gained under 0.03 eV.", "check_against_measurements": {"summary": "This method failed its comparison with measurements on such contacts. Against published barriers of 12 compound contacts on Si and Ge, half of them sputtered nitrides and most with one reading, it was 0.30 eV off (root mean square). The difference between two contacts was 0.36 eV off, which is worse than the 0.26 eV of predicting none, and had the right sign in only 7 of 18 pairs that differ by 0.2 eV or more. Three of the nitrides, including the worst miss, had an amorphous layer at the interface, which the calculation lacks, but it fails without them too. SiGe and interface energies are unchecked. So these values are this method's, and aren't known to be a real contact's.", "properties": {}}, "notes": ["every interface is clean and at 0 K; the search lets the outer 3 to 4 Å of each crystal mix, which for a reactive metal can take up most or all of the contact, as that may be only 11 Å thick", "the search is short and can miss the lowest arrangement, and the barriers have no image lowering or band bending", "the k-mesh is shifted to leave out the zone's centre, so states at a band's very edge aren't sampled; a negative barrier means that the Fermi level lies in the band, and its size is rough", "VASP supplied the band edges' small steps from the k-mesh to the true extrema, and the spin–orbit shift", "SiGe is an ordered crystal, which stands for the alloy with equal parts"], "caution": "Some of these results are doubtful; see the notes after them.", "electron_barrier_eV": 0.79, "hole_barrier_eV": 0.25, "hse06_band_gap_eV": 1.03, "interface_energy_J_per_m2": 0.75, "interface_energy_with_no_reservoir_J_per_m2": 0.79, "values_are": "means over the cells", "cells_without_a_result": 0, "barrier_standard_error_eV": 0.2, "barrier_standard_error_is": "from the difference between a cell's two interfaces", "chemical_potentials_against_the_elements_eV": {"Si": 0.01, "Ge": 0.01, "Ta": -0.07, "Sn": -0.24}, "cells": [{"contact_face": "(100)", "contact_strains_percent": [4.7, 4.7], "area_angstrom2": 61.5, "formula": "Ge34Si34Sn14Ta40", "electron_barrier_eV": 0.76, "hole_barrier_eV": 0.27, "interface_energy_J_per_m2": 0.71, "rough_electron_barriers_at_the_semiconductors_upper_and_lower_faces_from_the_field_in_its_middle_eV": [0.98, 0.55], "k_mesh": [4, 4, 1], "largest_force_eV_per_angstrom": 0.113, "relaxation_settled": true, "thickest_mixed_layer_angstrom": 0.0, "contact_atoms": 54, "contact_atoms_over_3.6_angstrom_from_the_semiconductors": 38, "structure_from_the_learned_potential": {"lattice_angstrom": [[7.841, 0.0, 0.0], [0.0, 7.841, 0.0], [0.368, -1.093, 40.371]], "species": ["Sn", "Sn", "Ta", "Ta", "Ta", "Ta", "Ta", "Ta", "Ta", "Ta", "Sn", "Sn", "Ta", "Ta", "Si", "Si", "Ge", "Ge", "Ge", "Ge", "Si", "Si", "Si", "Si", "Ge", "Ge", "Ge", "Ge", "Si", "Si", "Si", "Si", "Ge", "Ge", "Ge", "Ge", "Si", "Si", "Si", "Si", "Ge", "Ge", "Ge", "Ge", "Si", "Si", "Si", "Si", "Ge", "Ge", "Ge", "Ge", "Si", "Si", "Si", "Si", "Ge", "Ge", "Ge", "Ge", "Si", "Si", "Si", "Si", "Ge", "Ge", "Ge", "Ge", "Si", "Si", "Si", "Si", "Ge", "Ge", "Ge", "Ge", "Si", "Si", "Si", "Si", "Ge", "Ge", "Ta", "Ta", "Sn", "Sn", "Ta", "Ta", "Ta", "Ta", "Ta", "Ta", "Ta", "Ta", "Sn", "Sn", "Ta", "Ta", "Ta", "Ta", "Ta", "Ta", "Sn", "Sn", "Ta", "Ta", "Sn", "Sn", "Ta", "Ta", "Ta", "Ta", "Ta", "Ta", "Ta", "Ta", "Ta", "Ta", "Sn", "Sn", "Ta", "Ta"], "cartesian_positions_angstrom": [[1.9, 7.736, -15.121], [5.821, 3.815, -15.121], [2.937, 4.818, -15.112], [6.858, 0.897, -15.112], [0.909, 2.803, -15.102], [4.829, 6.723, -15.101], [7.83, 5.693, -13.474], [3.909, 1.772, -13.474], [2.978, 6.698, -12.681], [6.9, 2.778, -12.681], [1.989, 3.771, -12.626], [5.91, 7.692, -12.625], [0.917, 0.835, -12.567], [4.837, 4.755, -12.567], [7.027, 4.788, -11.007], [3.107, 0.866, -11.007], [0.775, 6.636, -10.929], [4.696, 2.715, -10.929], [3.891, 6.104, -10.287], [7.812, 2.182, -10.287], [5.917, 5.783, -9.124], [1.997, 1.862, -9.123], [1.96, 5.907, -8.958], [5.881, 1.986, -8.958], [5.909, 7.783, -7.699], [1.989, 3.862, -7.699], [1.931, 0.009, -7.585], [5.852, 3.93, -7.586], [3.897, 3.929, -6.23], [3.939, -0.008, -6.267], [0.019, 3.912, -6.267], [-0.024, 0.008, -6.23], [3.921, 5.881, -4.852], [3.921, 1.96, -4.852], [0.0, 5.881, -4.852], [0.0, 1.96, -4.852], [5.881, 1.96, -3.465], [5.881, 5.881, -3.465], [1.96, 1.96, -3.465], [1.96, 5.881, -3.465], [5.881, 3.921, -2.079], [5.881, 0.0, -2.079], [1.96, 3.921, -2.079], [1.96, 0.0, -2.079], [0.0, 0.0, -0.693], [0.0, 3.921, -0.693], [3.921, 0.0, -0.693], [3.921, 3.921, -0.693], [0.0, 1.96, 0.693], [0.0, 5.881, 0.693], [3.921, 1.96, 0.693], [3.921, 5.881, 0.693], [1.96, 5.881, 2.079], [1.96, 1.96, 2.079], [5.881, 5.881, 2.079], [5.881, 1.96, 2.079], [1.96, 0.0, 3.465], [1.96, 3.921, 3.465], [5.881, 0.0, 3.465], [5.881, 3.921, 3.465], [3.921, 3.921, 4.852], [3.921, 0.0, 4.852], [7.841, 3.921, 4.852], [7.841, 0.0, 4.852], [3.893, 5.873, 6.256], [3.954, 1.965, 6.237], [7.874, 5.886, 6.238], [7.812, 1.953, 6.258], [1.974, 1.988, 7.575], [5.894, 5.908, 7.575], [5.863, 1.929, 7.713], [1.946, 5.85, 7.713], [1.944, 0.082, 8.98], [5.866, 4.004, 8.979], [5.778, 7.757, 9.106], [1.856, 3.837, 9.105], [7.802, 0.183, 10.402], [3.881, 4.104, 10.402], [7.577, 3.67, 10.705], [3.658, 7.591, 10.704], [0.971, 5.709, 11.125], [4.891, 1.788, 11.125], [7.244, 1.778, 12.488], [3.324, 5.699, 12.488], [2.246, 2.761, 12.55], [6.166, 6.682, 12.55], [5.252, 3.816, 12.679], [1.331, 7.736, 12.68], [0.264, 4.675, 13.523], [4.185, 0.754, 13.523], [7.284, 7.564, 15.056], [3.363, 3.643, 15.056], [5.25, 5.552, 15.079], [1.328, 1.632, 15.08], [2.333, 6.517, 15.085], [6.254, 2.597, 15.085], [0.321, 4.634, 16.256], [4.242, 0.714, 16.256], [7.241, 1.668, 17.626], [3.32, 5.588, 17.627], [1.304, 7.596, 17.599], [5.224, 3.676, 17.598], [2.303, 2.69, 17.611], [6.223, 6.61, 17.611], [0.344, 4.642, 18.875], [4.265, 0.721, 18.875], [6.226, 2.687, 20.172], [2.305, 6.608, 20.172], [3.314, 3.691, 20.169], [7.235, 7.612, 20.169], [1.3, 1.68, 20.171], [5.221, 5.601, 20.171], [0.349, 4.642, 21.472], [4.27, 0.722, 21.472], [7.228, 1.68, 22.736], [3.308, 5.601, 22.736], [1.293, 7.613, 22.72], [5.214, 3.693, 22.721], [2.307, 2.681, 22.728], [6.228, 6.602, 22.728], [0.354, 4.639, 24.087], [4.275, 0.718, 24.087]]}, "structure_relaxed_in_r2scan": {"lattice_angstrom": [[7.841, 0.0, 0.0], [0.0, 7.841, 0.0], [0.43, -0.926, 40.433]], "species": ["Sn", "Sn", "Ta", "Ta", "Ta", "Ta", "Ta", "Ta", "Ta", "Ta", "Sn", "Sn", "Ta", "Ta", "Si", "Si", "Ge", "Ge", "Ge", "Ge", "Si", "Si", "Si", "Si", "Ge", "Ge", "Ge", "Ge", "Si", "Si", "Si", "Si", "Ge", "Ge", "Ge", "Ge", "Si", "Si", "Si", "Si", "Ge", "Ge", "Ge", "Ge", "Si", "Si", "Si", "Si", "Ge", "Ge", "Ge", "Ge", "Si", "Si", "Si", "Si", "Ge", "Ge", "Ge", "Ge", "Si", "Si", "Si", "Si", "Ge", "Ge", "Ge", "Ge", "Si", "Si", "Si", "Si", "Ge", "Ge", "Ge", "Ge", "Si", "Si", "Si", "Si", "Ge", "Ge", "Ta", "Ta", "Sn", "Sn", "Ta", "Ta", "Ta", "Ta", "Ta", "Ta", "Ta", "Ta", "Sn", "Sn", "Ta", "Ta", "Ta", "Ta", "Ta", "Ta", "Sn", "Sn", "Ta", "Ta", "Sn", "Sn", "Ta", "Ta", "Ta", "Ta", "Ta", "Ta", "Ta", "Ta", "Ta", "Ta", "Sn", "Sn", "Ta", "Ta"], "cartesian_positions_angstrom": [[1.792, 7.648, -15.125], [5.713, 3.728, -15.125], [2.853, 4.737, -15.156], [6.773, 0.817, -15.156], [0.8, 2.758, -15.051], [4.72, 6.678, -15.051], [7.77, 5.656, -13.44], [3.852, 1.737, -13.446], [2.977, 6.704, -12.683], [6.895, 2.779, -12.684], [1.959, 3.778, -12.604], [5.878, 7.699, -12.606], [0.877, 0.8, -12.56], [4.8, 4.723, -12.561], [6.99, 4.779, -11.013], [3.064, 0.865, -11.011], [0.725, 6.622, -10.942], [4.646, 2.703, -10.946], [3.929, 6.165, -10.297], [7.849, 2.245, -10.296], [5.917, 5.797, -9.105], [1.992, 1.875, -9.098], [1.975, 5.905, -8.994], [5.894, 1.985, -8.995], [5.931, 7.796, -7.698], [2.01, 3.876, -7.695], [1.935, -0.004, -7.593], [5.856, 3.919, -7.597], [3.91, 3.936, -6.222], [3.947, -0.013, -6.271], [0.024, 3.907, -6.272], [-0.012, 0.015, -6.221], [3.921, 5.881, -4.852], [3.921, 1.96, -4.852], [0.0, 5.881, -4.852], [0.0, 1.96, -4.852], [5.881, 1.96, -3.465], [5.881, 5.881, -3.465], [1.96, 1.96, -3.465], [1.96, 5.881, -3.465], [5.881, 3.921, -2.079], [5.881, 0.0, -2.079], [1.96, 3.921, -2.079], [1.96, 0.0, -2.079], [0.0, 0.0, -0.693], [0.0, 3.921, -0.693], [3.921, 0.0, -0.693], [3.921, 3.921, -0.693], [0.0, 1.96, 0.693], [0.0, 5.881, 0.693], [3.921, 1.96, 0.693], [3.921, 5.881, 0.693], [1.96, 5.881, 2.079], [1.96, 1.96, 2.079], [5.881, 5.881, 2.079], [5.881, 1.96, 2.079], [1.96, 0.0, 3.465], [1.96, 3.921, 3.465], [5.881, 0.0, 3.465], [5.881, 3.921, 3.465], [3.921, 3.921, 4.852], [3.921, 0.0, 4.852], [7.841, 3.921, 4.852], [7.841, 0.0, 4.852], [3.884, 5.876, 6.259], [3.965, 1.959, 6.213], [7.886, 5.88, 6.213], [7.805, 1.956, 6.259], [1.995, 1.94, 7.535], [5.916, 5.861, 7.535], [5.848, 1.928, 7.71], [1.928, 5.849, 7.71], [1.956, 0.076, 8.994], [5.877, 3.997, 8.995], [5.831, 7.702, 9.038], [1.91, 3.781, 9.038], [7.81, 0.28, 10.402], [3.888, 4.201, 10.402], [7.751, 3.602, 10.525], [3.831, 7.523, 10.525], [0.772, 5.746, 11.232], [4.691, 1.825, 11.232], [7.263, 1.905, 12.489], [3.342, 5.826, 12.489], [2.226, 2.803, 12.692], [6.146, 6.724, 12.693], [5.153, 3.801, 12.78], [1.232, 7.722, 12.78], [0.216, 4.7, 13.661], [4.137, 0.779, 13.661], [7.353, 7.553, 15.173], [3.432, 3.632, 15.173], [5.31, 5.556, 15.206], [1.39, 1.636, 15.206], [2.396, 6.54, 15.149], [6.316, 2.619, 15.149], [0.326, 4.711, 16.342], [4.246, 0.791, 16.343], [7.283, 1.71, 17.714], [3.362, 5.63, 17.714], [1.297, 7.638, 17.666], [5.218, 3.717, 17.666], [2.32, 2.736, 17.709], [6.24, 6.657, 17.709], [0.335, 4.662, 18.955], [4.255, 0.741, 18.955], [6.227, 2.706, 20.245], [2.306, 6.627, 20.245], [3.331, 3.731, 20.264], [7.251, 7.652, 20.264], [1.284, 1.68, 20.241], [5.205, 5.6, 20.241], [0.344, 4.693, 21.56], [4.265, 0.772, 21.559], [7.218, 1.697, 22.826], [3.298, 5.618, 22.827], [1.228, 7.632, 22.764], [5.149, 3.712, 22.764], [2.268, 2.692, 22.799], [6.189, 6.612, 22.799], [0.36, 4.68, 24.16], [4.281, 0.759, 24.16]]}}, {"contact_face": "(210)", "contact_strains_percent": [4.7, -6.3], "area_angstrom2": 61.5, "formula": "Ge32Si37Sn11Ta37", "electron_barrier_eV": 0.81, "hole_barrier_eV": 0.22, "interface_energy_J_per_m2": 0.79, "rough_electron_barriers_at_the_semiconductors_upper_and_lower_faces_from_the_field_in_its_middle_eV": [1.15, 0.48], "k_mesh": [6, 2, 1], "largest_force_eV_per_angstrom": 0.191, "relaxation_settled": true, "thickest_mixed_layer_angstrom": 1.9, "contact_atoms": 48, "contact_atoms_over_3.6_angstrom_from_the_semiconductors": 28, "structure_from_the_learned_potential": {"lattice_angstrom": [[3.921, 3.921, 0.0], [-7.841, 7.841, 0.0], [-1.92, 2.371, 37.427]], "species": ["Ta", "Sn", "Ta", "Ta", "Ta", "Ta", "Sn", "Ta", "Ta", "Sn", "Ta", "Ta", "Ta", "Ta", "Si", "Ta", "Si", "Si", "Si", "Ge", "Si", "Ge", "Ge", "Ge", "Si", "Si", "Si", "Si", "Ge", "Ge", "Ge", "Ge", "Si", "Si", "Si", "Si", "Ge", "Ge", "Ge", "Ge", "Si", "Si", "Si", "Si", "Ge", "Ge", "Ge", "Ge", "Si", "Si", "Si", "Si", "Ge", "Ge", "Ge", "Ge", "Si", "Si", "Si", "Si", "Ge", "Ge", "Ge", "Ge", "Si", "Si", "Si", "Si", "Ge", "Ge", "Ge", "Ge", "Si", "Si", "Si", "Si", "Ge", "Ge", "Ge", "Ta", "Si", "Ge", "Si", "Si", "Si", "Ta", "Ta", "Ta", "Sn", "Ta", "Ta", "Sn", "Ta", "Ta", "Ta", "Ta", "Sn", "Ta", "Ta", "Sn", "Ta", "Ta", "Ta", "Ta", "Sn", "Ta", "Ta", "Sn", "Ta", "Ta", "Ta", "Ta", "Sn", "Ta", "Ta", "Sn", "Ta"], "cartesian_positions_angstrom": [[0.971, 5.271, -16.006], [-1.075, 7.23, -16.003], [-3.0, 9.337, -15.893], [0.024, 0.409, -15.966], [1.962, 2.416, -15.909], [-2.234, 4.484, -15.438], [-5.225, 7.697, -14.74], [-0.49, 2.973, -14.35], [-4.707, 5.042, -13.634], [2.238, 4.237, -13.582], [0.018, 6.004, -13.56], [-2.669, 6.913, -13.441], [-3.674, 10.042, -13.357], [1.035, 1.368, -12.923], [-2.221, 4.295, -12.885], [-5.036, 7.289, -11.872], [-0.157, 3.545, -11.841], [-0.651, 7.416, -11.528], [-2.655, 8.679, -11.402], [-5.083, 9.709, -10.938], [-7.366, 7.476, -10.95], [-3.404, 5.563, -10.918], [0.107, 5.478, -10.408], [-0.127, 1.807, -10.143], [-5.794, 6.21, -9.493], [-1.86, 5.813, -9.071], [1.851, 5.856, -8.894], [1.816, 2.003, -8.79], [-1.91, 7.977, -7.891], [-5.84, 7.792, -7.62], [-2.014, 3.944, -7.585], [1.958, 3.956, -7.484], [3.974, 3.911, -6.21], [-0.046, 3.917, -6.201], [-4.005, 3.937, -6.272], [-3.828, 7.847, -6.315], [0.0, 1.96, -4.852], [0.0, 5.881, -4.852], [-3.921, 5.881, -4.852], [-3.921, 9.802, -4.852], [-1.96, 9.802, -3.465], [1.96, 1.96, -3.465], [-1.96, 1.96, -3.465], [-1.96, 5.881, -3.465], [-5.881, 7.841, -2.079], [1.96, 3.921, -2.079], [-1.96, 3.921, -2.079], [-1.96, 7.841, -2.079], [-3.921, 3.921, -0.693], [-3.921, 7.841, -0.693], [3.921, 3.921, -0.693], [0.0, 3.921, -0.693], [-3.921, 5.881, 0.693], [-3.921, 9.802, 0.693], [0.0, 1.96, 0.693], [0.0, 5.881, 0.693], [-1.96, 1.96, 2.079], [-1.96, 5.881, 2.079], [-5.881, 5.881, 2.079], [1.96, 1.96, 2.079], [-1.96, 3.921, 3.465], [-1.96, 7.841, 3.465], [-5.881, 7.841, 3.465], [1.96, 3.921, 3.465], [3.921, 3.921, 4.852], [0.0, 3.921, 4.852], [0.0, 7.841, 4.852], [-3.921, 7.841, 4.852], [0.112, 2.017, 6.302], [-0.134, 5.853, 6.237], [-3.849, 5.89, 6.241], [-3.939, 9.761, 6.235], [-2.017, 2.53, 7.333], [-1.926, 9.603, 7.504], [2.117, 1.93, 7.868], [-2.038, 5.686, 7.864], [1.952, 4.908, 9.039], [-5.99, 7.583, 8.904], [-1.451, 7.789, 8.976], [-2.661, 3.706, 9.575], [3.407, 3.049, 9.734], [-0.133, 4.036, 9.787], [-4.207, 7.418, 10.562], [0.63, 2.15, 11.062], [-3.043, 5.424, 11.602], [-1.818, 8.717, 11.528], [2.172, 4.588, 11.637], [-6.682, 7.577, 11.785], [-0.019, 6.495, 11.817], [-4.742, 9.584, 11.98], [-1.194, 3.824, 12.32], [-4.323, 7.063, 13.294], [0.534, 2.334, 13.612], [-2.606, 9.266, 14.146], [-3.666, 4.424, 14.145], [1.25, 5.457, 14.139], [3.308, 3.542, 14.236], [-1.69, 6.409, 14.134], [-5.783, 8.689, 14.98], [-1.087, 3.866, 15.35], [-4.2, 6.97, 16.102], [1.493, 3.284, 16.606], [0.571, 6.128, 16.575], [-0.486, 1.31, 16.634], [-1.444, 8.135, 16.584], [-3.448, 10.149, 16.638], [-2.622, 5.393, 17.238], [-5.769, 8.566, 17.894], [-0.992, 3.754, 18.33], [-3.167, 7.912, 19.01], [3.733, 2.992, 19.072], [-5.148, 5.946, 19.018], [1.714, 4.97, 19.056], [-0.277, 6.979, 18.994], [0.507, 2.261, 19.747], [-2.535, 5.314, 20.169], [-5.734, 8.422, 20.821]]}, "structure_relaxed_in_r2scan": {"lattice_angstrom": [[3.921, 3.921, 0.0], [-7.841, 7.841, 0.0], [-1.681, 2.384, 37.559]], "species": ["Ta", "Sn", "Ta", "Ta", "Ta", "Ta", "Sn", "Ta", "Ta", "Sn", "Ta", "Ta", "Ta", "Ta", "Si", "Ta", "Si", "Si", "Si", "Ge", "Si", "Ge", "Ge", "Ge", "Si", "Si", "Si", "Si", "Ge", "Ge", "Ge", "Ge", "Si", "Si", "Si", "Si", "Ge", "Ge", "Ge", "Ge", "Si", "Si", "Si", "Si", "Ge", "Ge", "Ge", "Ge", "Si", "Si", "Si", "Si", "Ge", "Ge", "Ge", "Ge", "Si", "Si", "Si", "Si", "Ge", "Ge", "Ge", "Ge", "Si", "Si", "Si", "Si", "Ge", "Ge", "Ge", "Ge", "Si", "Si", "Si", "Si", "Ge", "Ge", "Ge", "Ta", "Si", "Ge", "Si", "Si", "Si", "Ta", "Ta", "Ta", "Sn", "Ta", "Ta", "Sn", "Ta", "Ta", "Ta", "Ta", "Sn", "Ta", "Ta", "Sn", "Ta", "Ta", "Ta", "Ta", "Sn", "Ta", "Ta", "Sn", "Ta", "Ta", "Ta", "Ta", "Sn", "Ta", "Ta", "Sn", "Ta"], "cartesian_positions_angstrom": [[0.784, 5.277, -16.035], [-1.258, 7.191, -16.194], [-3.24, 9.266, -16.008], [-0.212, 0.408, -16.042], [1.766, 2.4, -16.005], [-2.472, 4.42, -15.59], [-5.525, 7.66, -14.822], [-0.704, 2.958, -14.388], [-4.95, 4.992, -13.888], [2.034, 4.234, -13.629], [-0.169, 6.117, -13.49], [-2.934, 6.942, -13.88], [-3.883, 10.004, -13.397], [0.848, 1.345, -12.918], [-2.376, 4.468, -13.027], [-5.065, 6.973, -11.88], [-0.264, 3.704, -11.963], [-0.381, 7.99, -11.518], [-2.747, 8.423, -11.604], [-5.11, 9.468, -10.986], [-7.436, 7.366, -11.006], [-3.768, 5.799, -10.025], [-0.071, 5.727, -10.551], [-0.149, 1.822, -10.284], [-6.075, 6.006, -9.288], [-1.786, 5.858, -8.883], [1.792, 5.859, -9.045], [1.748, 1.937, -8.845], [-1.952, 7.952, -7.724], [-5.898, 7.77, -7.607], [-1.96, 3.871, -7.586], [1.955, 3.947, -7.604], [3.928, 3.921, -6.222], [0.005, 3.898, -6.218], [-3.946, 3.951, -6.251], [-3.904, 7.84, -6.264], [0.0, 1.96, -4.852], [0.0, 5.881, -4.852], [-3.921, 5.881, -4.852], [-3.921, 9.802, -4.852], [-1.96, 9.802, -3.465], [1.96, 1.96, -3.465], [-1.96, 1.96, -3.465], [-1.96, 5.881, -3.465], [-5.881, 7.841, -2.079], [1.96, 3.921, -2.079], [-1.96, 3.921, -2.079], [-1.96, 7.841, -2.079], [-3.921, 3.921, -0.693], [-3.921, 7.841, -0.693], [3.921, 3.921, -0.693], [0.0, 3.921, -0.693], [-3.921, 5.881, 0.693], [-3.921, 9.802, 0.693], [0.0, 1.96, 0.693], [0.0, 5.881, 0.693], [-1.96, 1.96, 2.079], [-1.96, 5.881, 2.079], [-5.881, 5.881, 2.079], [1.96, 1.96, 2.079], [-1.96, 3.921, 3.465], [-1.96, 7.841, 3.465], [-5.881, 7.841, 3.465], [1.96, 3.921, 3.465], [3.921, 3.921, 4.852], [0.0, 3.921, 4.852], [0.0, 7.841, 4.852], [-3.921, 7.841, 4.852], [0.104, 2.013, 6.279], [-0.134, 5.856, 6.247], [-3.84, 5.892, 6.235], [-3.954, 9.759, 6.232], [-1.995, 2.53, 7.341], [-1.935, 9.607, 7.488], [2.082, 1.883, 7.853], [-2.055, 5.642, 7.886], [1.996, 4.922, 9.061], [-6.016, 7.564, 8.933], [-1.35, 7.779, 8.908], [-2.653, 3.654, 9.632], [3.39, 3.009, 9.723], [-0.08, 3.876, 9.646], [-4.179, 7.45, 10.548], [0.667, 2.185, 11.09], [-3.042, 5.444, 11.561], [-1.856, 8.677, 11.54], [2.132, 4.592, 11.642], [-6.683, 7.598, 11.833], [0.026, 6.545, 11.888], [-4.711, 9.602, 11.967], [-1.129, 3.88, 12.302], [-4.3, 7.057, 13.266], [0.503, 2.342, 13.637], [-2.594, 9.256, 14.118], [-3.653, 4.45, 14.192], [1.266, 5.453, 14.171], [3.315, 3.539, 14.236], [-1.675, 6.432, 14.177], [-5.745, 8.692, 14.95], [-1.078, 3.869, 15.387], [-4.186, 6.962, 16.084], [1.517, 3.291, 16.638], [0.582, 6.143, 16.595], [-0.456, 1.313, 16.659], [-1.43, 8.135, 16.608], [-3.395, 10.172, 16.64], [-2.604, 5.404, 17.244], [-5.727, 8.564, 17.898], [-0.951, 3.778, 18.374], [-3.135, 7.897, 19.02], [3.746, 2.999, 19.047], [-5.108, 5.931, 19.028], [1.75, 4.994, 19.085], [-0.243, 6.998, 19.061], [0.533, 2.273, 19.74], [-2.482, 5.326, 20.205], [-5.674, 8.449, 20.838]]}}], "notes_on_the_results": {"notes": ["at hole barriers under 0.13 eV the Fermi level is inside r²SCAN's own valence band, whose holes may hold the barrier up", "in 1 of its 2 cells the two crystals have mixed, so the interface isn't abrupt: the barrier there is that of the mixed layer found, and not of the contact's own crystal and face, and the interface energy includes the heat of that reaction, as far as this thin cell and short search let it go"]}, "run_times": ["structure search with the learned potential PET-MAD, 2 runs (117 to 122 atoms): 592 to 626 s each on 16 vCPUs (AMD EPYC).", "r²SCAN relaxation in our DFT code, 2 runs (117 to 122 atoms): 218 to 220 s each on 16 vCPUs (AMD EPYC).", "r²SCAN single point in our DFT code (122 atoms): 895 s on 16 vCPUs (Intel Xeon).", "r²SCAN single point in our DFT code (117 atoms): 131 s on 16 vCPUs (Intel Xeon)."]}